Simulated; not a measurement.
{"title": "Surface group's replacement, on hydroxylated monoclinic HfO₂(-111), with 2.3 terminal OH and 2.3 bridging OH per nm²: NH₃ replaces a surface OH with NH₂, releasing H₂O", "sort": "surface group's replacement", "process": "Steps of this sort occur in a surface's treatment before or during atomic layer deposition. These molecules and this surface are one of many combinations that were calculated for comparison, and need not be a working process.", "equation": "OH* + NH₃ → NH₂* + H₂O", "notation": "A star marks what is bound to the surface.", "surface": "hydroxylated monoclinic HfO₂(-111), with 2.3 terminal OH and 2.3 bridging OH per nm²", "molecules": ["NH₃, ammonia", "H₂O, water"], "series": [{"series": "on several surfaces: NH₃ replaces a surface OH with NH₂, releasing H₂O", "what_changes": "the surface", "here": "hydroxylated monoclinic HfO₂(-111), with 2.3 terminal OH and 2.3 bridging OH per nm²"}, {"series": "on hydroxylated monoclinic HfO₂(-111), with 2.3 terminal OH and 2.3 bridging OH per nm²: HY replaces a surface OH with Y, releasing H₂O", "what_changes": "the molecule HY", "here": "NH₃"}], "method": {"slab": "The slab was cut from the bulk crystal, with 3 trilayers, of which the lowest is held. Water was split on it, at places that were sought with the learned potential PET-MAD and ranked in r²SCAN+rVV10. Its back has the same ending, which is held too. The cell has r²SCAN+rVV10's own lattice constants. A terminal OH can lean over to bridge two Hf at almost no change of energy, so an adsorbate can move it. On the like face of ZrO₂ every OH is bridging. For this record DFT relaxed all but the 45 held atoms of the slab's 126 (Hf₃₆H₁₂O₇₈), in a periodic cell of 11.87 by 12.09 Å at 114° (1.31 nm²) that is 25 Å high. Any DFT that went into making the slab beforehand, as for its lattice constants, was done in our DFT code, another plane-wave PAW code.", "dft": "Plane-wave PAW DFT in VASP 6.6.1, with a cutoff of 500 eV, the Γ point alone, Gaussian smearing of 0.01 eV and a dipole correction. Each gas is one molecule in a box, at the same cutoff. The PAW datasets are VASP's H_GW, Hf_sv_GW, N_GW_new and O_GW_new, whose projectors are applied in real space on slabs. Structures were converged on r²SCAN+rVV10's own forces, to 0.03 eV/Å unless a doubt says otherwise, by our optimiser, in which a learned potential only chooses the next point. Each energy is then a single point from a fresh start, with its total moment held at a whole number. Where a closed shell on a slab had orbitals that polarise easily, or a narrow gap, a start with opposed moments was tried too, and a triplet if that won, if the gap was narrow or, in r²SCAN+rVV10, if one atom had filled and empty levels close together. A molecule with a small gap was tried at other total moments. Other methods began from r²SCAN+rVV10's moments, and on a slab kept an open shell's total. The lowest state is given, and that search can miss a lower one. The values in HSE06-D3(BJ), rev-vdW-DF2 and RPBE are such single points on r²SCAN+rVV10's structures, and not those methods' own minima or saddles. RPBE has no dispersion term, so can put a state that dispersion binds, as it does a large adsorbed molecule, far too high. Short launches in RPBE start each run, seed its spins, and print the charges of r²SCAN+rVV10's orbitals, which they then hold still. Their energies and forces, of which VASP can warn, aren't used.", "search": "Paths were searched with the potential PET-MAD (PET-MAD-S 1.6, learned from r²SCAN without spin), with D3(BJ) added. From 3 choices of reacting atoms it relaxed 191 poses with the bonds half made, tried to climb from 25 of them to saddles, and drove the bonds from 20 other starts, and found 27 paths, repeats included. The choices were of these sorts: in place of an OH bonded to one Hf, with the molecule's hydrogen going straight to the OH; in place of an OH bonded to one Hf, with the molecule's proton passed on by an OH bonded to two Hf; at a Hf atom bonded to six O, beside an OH bonded to one Hf, with the molecule's hydrogen going straight to the OH. A second learned potential made 134 further searches for saddles and relaxed 200 poses of the adsorbed gas. 6 of the lowest paths were then tried in DFT. The record gives one that runs downhill from the gas if there is one, and otherwise the lowest, preferring those without side reactions. A lower path, or another reaction altogether, may exist. Any barrier between the gas and the path's start wasn't searched for in DFT.", "zero_point_terms": "They are harmonic, from the vibrations of 15 atoms at and around the reacting bonds, with all the others held. Each is for r²SCAN+rVV10's own states, and needn't suit a method whose value is between others. DFT's are from central differences of 0.03 Å, which soften the turning of an X–H, so that a free H₂'s or HF's reads up to about 200i cm⁻¹. "}, "known_errors": ["This sort of step hasn't been checked against measurements. Where 17 of our saddles' energies from the gas were set against experiments, mostly for small molecules on silicon and metals, r²SCAN+rVV10 was off by 0.38 eV on average (70% of their mean size), and too low in 16. On the same structures the error was 0.30 eV (55%) in rev-vdW-DF2, 0.28 eV (51%) in RPBE. These checks, and any counts of repeated searches, are from calculations in our DFT code, another code. On our DFT code's structures for 81 cases, VASP's barriers and energies differed from that code's by a mean 0.016 eV in r²SCAN+rVV10 (1.4% of their mean size), by 0.009 eV or less in HSE06-D3(BJ) and RPBE (under 1%), and by 0.031 eV in rev-vdW-DF2 (3%). In the 38 quickest of 64 cases that were repeated whole, r²SCAN+rVV10's values differed by a median 0.013 eV (1%). But three of those searches ended with another path or site, and had values up to fourfold, or 1.5 eV, apart.", "In 97 random steps of this kind, searched with one potential, a second search with twice the tries found a path more than 0.1 eV lower, or one with no barrier, in 16, where barriers averaged 0.9 eV. Three slower ones hadn't ended, and neither search can find a mechanism that wasn't among its routes.", "In our DFT code, a finer k-mesh moved barriers and reaction energies by under 0.01 eV on average (under 1%), and by 0.17 eV at most.", "Energies are electronic ones, extrapolated to no smearing, with no zero-point, thermal or entropy terms and no spin–orbit coupling. They hold for this slab and coverage, and the slab's size wasn't varied for this case."], "doubts": ["Some of these results are doubtful; see the notes after them."], "reacting_bonds": {"site_and_mechanism": "at a Hf atom bonded to six O, beside an OH bonded to one Hf, with the molecule's hydrogen going straight to the OH", "bonds_to_form": ["H128–O121", "Hf108–N127"], "bonds_to_break": ["N127–H128"], "bonds_free_to_break_or_stay": ["Hf97–O121"]}, "outcome": "No saddle was found. The path rose to a shallow minimum 1.20 eV above its start. So as far as it was followed, the step needs only the rise to the products apart. The rest of the way to the gas wasn't calculated.", "values": [{"quantity": "rise with no saddle", "definition": "The energy of the products apart less that of the adsorbed complex. r²SCAN+rVV10 found no saddle on the way. The other methods didn't test for one.", "eV": {"r²SCAN+rVV10": 2.25, "HSE06-D3(BJ)": 2.14, "rev-vdW-DF2": 2.1, "RPBE": 1.5}, "agreement": "The slab's 3 methods with dispersion span 0.15 eV, or 7% of r²SCAN+rVV10's value.", "zero_point_term_to_add_eV": {"r²SCAN+rVV10": -0.19}}, {"quantity": "adsorption energy", "definition": "The energy of the adsorbed complex less that of the reactants apart. It's negative where the gas binds, before it reacts. Only places near the reacting sites were searched.", "eV": {"r²SCAN+rVV10": -1.49, "HSE06-D3(BJ)": -1.45, "rev-vdW-DF2": -1.35, "RPBE": -0.79}, "agreement": "The slab's 3 methods with dispersion agree on the sign, and span 0.14 eV, or 9% of r²SCAN+rVV10's value. RPBE, without dispersion, has the same sign as r²SCAN+rVV10.", "zero_point_term_to_add_eV": {"r²SCAN+rVV10": 0.14}}, {"quantity": "reaction energy", "definition": "The energy of the products apart less that of the reactants apart. It's negative where the step releases energy. The surface after was relaxed from this path's end, and may not be in its lowest form.", "eV": {"r²SCAN+rVV10": 0.76, "HSE06-D3(BJ)": 0.69, "rev-vdW-DF2": 0.75, "RPBE": 0.72}, "agreement": "The slab's 3 methods with dispersion agree on the sign, and span 0.07 eV, or 9% of r²SCAN+rVV10's value. RPBE, without dispersion, has the same sign as r²SCAN+rVV10.", "zero_point_term_to_add_eV": {"r²SCAN+rVV10": -0.05}}, {"quantity": "reaction energy to the lowest product found", "definition": "The same equation's energy, to the lowest product of a separate search over sites and conformers, which a learned potential proposed and DFT relaxed. No path to that product was calculated. This case's series take this value. Its route or site, before it relaxed: in place of an OH bonded to one Hf, with the molecule's hydrogen going straight to the OH. In it Hf97 is bonded to O95, O109, O105, O85, O88, O78 and N127; N127 is bonded to H129, H130, Hf97 and Hf107.", "eV": {"r²SCAN+rVV10": 0.54, "HSE06-D3(BJ)": 0.5, "rev-vdW-DF2": 0.52, "RPBE": 0.62}, "agreement": "The slab's 3 methods with dispersion agree on the sign, and span 0.04 eV, or 7% of r²SCAN+rVV10's value. RPBE, without dispersion, has the same sign as r²SCAN+rVV10."}, {"quantity": "reaction energy before anything leaves", "definition": "The energy of the path's end less that of the reactants apart.", "eV": {"r²SCAN+rVV10": -0.14, "HSE06-D3(BJ)": -0.12, "rev-vdW-DF2": -0.01, "RPBE": 0.47}, "agreement": "The slab's 3 methods with dispersion agree on the sign, and span 0.13 eV, or 93% of r²SCAN+rVV10's value. RPBE, without dispersion, has the opposite sign to r²SCAN+rVV10.", "zero_point_term_to_add_eV": {"r²SCAN+rVV10": 0.04}}, {"quantity": "desorption energy of what leaves", "definition": "The energy of the products apart less that of the path's end. It includes the surface's relaxation afterwards, and no barrier to it was searched for.", "eV": {"r²SCAN+rVV10": 0.9, "HSE06-D3(BJ)": 0.81, "rev-vdW-DF2": 0.76, "RPBE": 0.25}, "agreement": "The slab's 3 methods with dispersion agree on the sign, and span 0.14 eV, or 16% of r²SCAN+rVV10's value. RPBE, without dispersion, has the same sign as r²SCAN+rVV10.", "zero_point_term_to_add_eV": {"r²SCAN+rVV10": -0.08}}], "notes": ["HSE06-D3(BJ)'s exact exchange is on VASP's coarser grid (PRECFOCK = Fast). "], "states": {"about": "All of these are r²SCAN+rVV10's, unless a key names another method. An atom's number is its place in the cell, and a bonded neighbour is any atom within about 1.3 times the sum of the covalent radii, which at a saddle can be a mere contact. Energies count from the surface before the step, with any arriving gas far away. Stiff vibrations are the harmonic ones above 1300 cm⁻¹, of the atoms around the reacting bonds alone. A slab's gap and edges are those of the whole thin slab at its k-points, surface states and underside included, so they aren't the material's own. Where a molecule has no bound empty level, its LUMO is a state of its box. The dipole is the whole cell's, and is positive where its positive end is on top. Bader's charges are from VASP's smooth valence density, in basins that critic2 found, and in tests lay up to 0.23 e from those of our DFT code (about 6% of Si's, and 10% of H's). ", "in_order": [{"state": "the surface before the step", "is": "a minimum", "lengths_Å": {"Hf97–O121": 2.04}, "stiff_vibrations_per_cm": [3116, 3812], "bonded_neighbours_Å": {"Hf97": "O121 2.04, O95 2.07, O88 2.12, O105 2.15, O109 2.19, O85 2.19, O78 2.32", "Hf108": "O82 1.99, O95 2.05, O115 2.12, O87 2.13, O110 2.16, O113 2.23", "O121": "H124 0.96, Hf97 2.04"}, "bader_charges_e": {"Hf97": 2.65, "Hf108": 2.65, "O121": -1.28}, "gap_eV": {"r²SCAN+rVV10": 4.84, "HSE06-D3(BJ)": 5.93}, "band_edges_from_the_vacuum_eV": {"r²SCAN+rVV10": {"highest_filled": -7.02, "lowest_empty": -2.18}, "HSE06-D3(BJ)": {"highest_filled": -7.76, "lowest_empty": -1.83}}, "dipole_e_Å": 0.0}, {"state": "the arriving gas", "is": "a molecule of NH₃", "lengths_Å": {"N127–H128": 1.01}, "stiff_vibrations_per_cm": [1663, 1665, 3449, 3570, 3574], "bonded_neighbours_Å": {"N127": "H129 1.01, H128 1.01, H130 1.01", "H128": "N127 1.01"}, "bader_charges_e": {"N127": -1.23, "H128": 0.41}, "homo_lumo_gap_eV": {"r²SCAN+rVV10": 6.21, "HSE06-D3(BJ)": 6.75}}, {"state": "the adsorbed complex", "is": "a minimum off the path, the lowest that was found with the gas whole, which may lie at another site", "energy_eV": -1.49, "lengths_Å": {"N127–H128": 1.03, "N127–Hf101": 2.34, "H128–O121": 1.9}, "stiff_vibrations_per_cm": [1631, 1666, 3214, 3331, 3471, 3551, 3796], "bonded_neighbours_Å": {"Hf101": "O80 2.07, O105 2.12, O113 2.14, O95 2.14, O111 2.18, O89 2.23, N127 2.34", "O121": "H124 0.96, Hf97 2.07", "N127": "H130 1.01, H129 1.02, H128 1.03, Hf101 2.34", "H128": "N127 1.03"}, "bader_charges_e": {"Hf101": 2.66, "O121": -1.31, "N127": -1.35, "H128": 0.51, "sum over the atoms from the gas": 0.08}, "gap_eV": {"r²SCAN+rVV10": 4.81, "HSE06-D3(BJ)": 5.87}, "dipole_e_Å": 0.33, "other_bonds_since_the_reactants": "Hf101–N127 formed"}, {"state": "the path's start", "is": "a minimum", "energy_eV": -1.34, "lengths_Å": {"H128–O121": 3.27, "Hf108–N127": 2.34, "N127–H128": 1.02, "Hf97–O121": 2.05}}, {"state": "the path's end", "is": "a minimum", "energy_eV": -0.14, "lengths_Å": {"H128–O121": 0.96, "Hf108–N127": 2.07, "N127–H128": 4.51, "Hf97–O121": 2.31}, "stiff_vibrations_per_cm": [1516, 1543, 3489, 3576, 3591, 3796, 3880], "bonded_neighbours_Å": {"Hf97": "O95 2.03, O88 2.10, O105 2.14, O85 2.15, O78 2.16, O109 2.18, O121 2.31", "Hf108": "N127 2.07, O95 2.11, O87 2.17, O115 2.18, O82 2.18, O110 2.23, O113 2.24", "O121": "H128 0.96, H124 0.98, Hf97 2.31", "N127": "H129 1.01, H130 1.01, Hf108 2.07", "H128": "O121 0.96"}, "bader_charges_e": {"Hf97": 2.66, "Hf108": 2.65, "O121": -1.3, "N127": -1.41, "H128": 0.66}, "gap_eV": {"r²SCAN+rVV10": 3.67, "HSE06-D3(BJ)": 4.53}, "dipole_e_Å": 0.46}, {"state": "the surface after the step", "is": "a minimum", "lengths_Å": {"Hf108–N127": 2.07}, "stiff_vibrations_per_cm": [1517, 3490, 3589, 3859], "bonded_neighbours_Å": {"Hf97": "O95 2.03, O78 2.09, O109 2.10, O88 2.11, O105 2.13, O85 2.15", "Hf108": "N127 2.07, O95 2.14, O87 2.17, O82 2.18, O115 2.19, O113 2.22, O110 2.23", "N127": "H129 1.01, H130 1.01, Hf108 2.07"}, "bader_charges_e": {"Hf97": 2.62, "Hf108": 2.65, "N127": -1.39}, "gap_eV": {"r²SCAN+rVV10": 3.74, "HSE06-D3(BJ)": 4.71}, "band_edges_from_the_vacuum_eV": {"r²SCAN+rVV10": {"highest_filled": -5.67, "lowest_empty": -1.92}, "HSE06-D3(BJ)": {"highest_filled": -6.27, "lowest_empty": -1.56}}, "dipole_e_Å": 0.19}, {"state": "the leaving gas", "is": "a molecule of H₂O", "lengths_Å": {"H128–O121": 0.96}, "stiff_vibrations_per_cm": [1632, 3782, 3885], "bonded_neighbours_Å": {"O121": "H124 0.96, H128 0.96", "H128": "O121 0.96"}, "bader_charges_e": {"O121": -1.24, "H128": 0.62}, "homo_lumo_gap_eV": {"r²SCAN+rVV10": 7.2, "HSE06-D3(BJ)": 7.96}}]}, "structures": {"about": "Positions in Å of the reacting groups and the atoms that hold them, with the vacuum along +z. The slab is periodic in its plane, so two bonded atoms may be printed a cell apart. The minima and saddles are r²SCAN+rVV10's.", "the path's start": "O78 -3.98 9.31 12.51; O82 -5.89 6.19 13.61; O85 -2.42 10.88 13.92; O87 -8.66 7.21 13.95; O88 -3.17 7.34 14.08; O95 -5.63 8.75 14.78; Hf97 -3.63 9.28 14.80; O105 -4.71 11.13 15.00; Hf108 -6.89 7.17 15.13; O109 -1.56 8.93 15.41; O110 -7.82 5.19 15.37; O113 -7.97 9.09 15.56; O115 -5.10 6.37 16.08; O121 -3.91 8.70 16.75; H124 -3.09 8.67 17.25; N127 -7.35 7.17 17.42; H128 -6.88 7.96 17.86; H129 -8.33 7.22 17.65; H130 -6.96 6.31 17.81", "the path's end": "O78 -3.99 9.31 12.55; O82 -5.85 6.23 13.64; O85 -2.42 10.88 13.90; O87 -8.68 7.24 13.97; O88 -3.16 7.34 14.08; O95 -5.59 8.80 14.94; Hf97 -3.64 9.30 14.68; O105 -4.69 11.14 15.03; Hf108 -6.94 7.20 15.26; O109 -1.65 8.93 15.48; O110 -7.81 5.15 15.26; O113 -7.98 9.16 15.53; O115 -5.11 6.32 16.06; O121 -3.68 9.18 16.99; H124 -2.72 9.18 17.14; N127 -7.63 7.12 17.22; H128 -4.09 9.90 17.48; H129 -8.00 7.92 17.71; H130 -7.54 6.34 17.86"}, "notes_on_the_results": {"doubts": ["In the adsorbed complex, from which the rise with no saddle counts, the gas is bonded to Hf101 and not to the reacting site. It binds there by 1.49 eV in r²SCAN+rVV10, so much of that value may be its release, and not the reaction's own barrier."]}, "run_times": ["search for the step's paths with the learned potential PET-MAD and D3(BJ) (130 atoms): 9,083 s on 16 vCPUs (AMD EPYC).", "first guesses at the step's saddles with the learned potential PET-MAD and D3(BJ) (130 atoms): 507 s on 16 vCPUs (AMD EPYC).", "searches for saddles and their ends with a learned potential, and not DFT, 3 runs (130 atoms): 37 to 341 s each on one shared H100.", "turning groups about their bonds, with no energies: 4 s on 4 vCPUs (AMD EPYC).", "relaxations with a learned potential, and not DFT, 2 runs (127 to 130 atoms): 28 to 29 s each on one shared H100.", "checks of the proposed structures with the learned potential PET-MAD and D3(BJ), 2 runs (130 atoms): 50 to 169 s each on 8 vCPUs (AMD EPYC, Intel Xeon).", "r²SCAN+rVV10 relaxation in VASP, with the learned potential PET-MAD choosing the steps, 10 runs (126 to 130 atoms): 423 to 1,115 s each on 32 vCPUs (AMD EPYC, Intel Xeon).", "r²SCAN+rVV10 single point in VASP, after a rough start in RPBE, 12 runs (126 to 130 atoms): 270 to 790 s each on 32 vCPUs (AMD EPYC, Intel Xeon).", "r²SCAN+rVV10 relaxation of a molecule in VASP, with the learned potential PET-MAD choosing the steps, 2 runs (3 to 4 atoms): 134 to 190 s each on 8 vCPUs (AMD EPYC, Intel Xeon).", "r²SCAN+rVV10 single point of a molecule in VASP, after a rough start in RPBE, 2 runs (3 to 4 atoms): 104 to 120 s each on 8 vCPUs (AMD EPYC).", "r²SCAN+rVV10 search for saddles and their ends in VASP, with the learned potential PET-MAD choosing the steps (130 atoms): 18,870 s on 32 vCPUs (AMD EPYC).", "search for the lowest product with the learned potential PET-MAD and D3(BJ) (130 atoms): 265 s on 16 vCPUs (Intel Xeon).", "rev-vdW-DF2 single point in VASP, after a rough start in RPBE, 5 runs (126 to 130 atoms): 260 to 701 s each on 16 vCPUs (AMD EPYC, Intel Xeon).", "RPBE single point in VASP, after a rough start in RPBE, 5 runs (126 to 130 atoms): 239 to 563 s each on 16 vCPUs (AMD EPYC, Intel Xeon).", "HSE06-D3(BJ) single point in VASP, after a rough start in RPBE, 5 runs (126 to 130 atoms): 985 to 1,417 s each on 32 vCPUs (AMD EPYC, Intel Xeon).", "rev-vdW-DF2 single point of a molecule in VASP, after a rough start in RPBE, 2 runs (3 to 4 atoms): 27 to 33 s each on 8 vCPUs (AMD EPYC, Intel Xeon).", "RPBE single point of a molecule in VASP, after a rough start in RPBE, 2 runs (3 to 4 atoms): 15 to 19 s each on 8 vCPUs (AMD EPYC, Intel Xeon).", "HSE06-D3(BJ) single point of a molecule in VASP, after a rough start in RPBE, 2 runs (3 to 4 atoms): 25 to 26 s each on 8 vCPUs (AMD EPYC, Intel Xeon).", "r²SCAN+rVV10 force constants by finite differences in VASP, 4 runs (126 to 130 atoms): 6,325 to 15,044 s each on 32 vCPUs (AMD EPYC).", "r²SCAN+rVV10 force constants by finite differences in VASP, 2 runs (3 to 4 atoms): 277 to 578 s each on 8 vCPUs (AMD EPYC, Intel Xeon)."]}